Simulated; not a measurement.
{"formula": "Sr2WO5", "space_group": "Pnma", "property": "electric field gradients and quadrupole couplings", "method": {"name": "r²SCAN", "program": "dft", "known_error": "In our tests on 74 crystals, 83 quadrupole couplings of various elements lay typically 10% from the measured ones, and within 25% four times in five, though small ones can be far off."}, "notes": ["The gradients are for atoms at rest. Vzz is the tensor's principal value of largest size. A coupling is the size of eQVzz/h, for the isotope's tabulated quadrupole moment Q (Stone, IAEA, INDC(NDS)-0833, 2021). A site's number counts its element's sites in the structure's order.", "Spin–orbit coupling is left out, which can move the gradients at and beside W. In our tests it moved some heavy elements' by next to nothing, and Bi's in Bi₂Se₃ by over half.", "We haven't compared a gradient at W with measurement, so the known error doesn't cover it.", "The remaining notes are on the crystal's structure and ground state.", "A real form can lie above another if it is made at high pressure or temperature. DFT can also misrank two forms, as r²SCAN puts rutile above anatase, and hcp Co above bcc.", "In a wide-gap oxide of Ti, V, Nb, Ta, Mo or W, the gap in r²SCAN is typically 0 to 15% below the measured edge of absorption, by our tests."], "structure": {"cell": {"a": 7.209, "b": 5.548, "c": 10.945}, "sites": [["Sr", "4c", 0.0211, 0.25, 0.2166], ["Sr", "4c", 0.3172, 0.25, 0.9149], ["W", "4c", 0.3124, 0.25, 0.5644], ["O", "4a", 0, 0, 0], ["O", "4c", 0.2271, 0.25, 0.3955], ["O", "4c", 0.4594, 0.25, 0.7042], ["O", "8d", 0.1604, 0.0021, 0.61]], "relaxed_in": "r²SCAN", "starting_structure": "a calculated one from the Materials Project"}, "values": {"sites": {"Sr1": {"Vzz_1e21_V_per_m2": -9.25, "asymmetry": 0.02, "isotope": "87Sr", "quadrupole_coupling_size_MHz": 68.2, "highest_NQR_line_MHz": 11.4}, "Sr2": {"Vzz_1e21_V_per_m2": -5.9, "asymmetry": 0.56, "isotope": "87Sr", "quadrupole_coupling_size_MHz": 43.5, "highest_NQR_line_MHz": 7.07}, "W": {"Vzz_1e21_V_per_m2": -15.7, "asymmetry": 0.5}, "O1": {"Vzz_1e21_V_per_m2": 4.64, "asymmetry": 0.68, "Vzz_axis": "towards a neighbouring W", "isotope": "17O", "quadrupole_coupling_size_MHz": 2.87, "highest_NQR_line_MHz": 0.8}, "O2": {"Vzz_1e21_V_per_m2": -2.53, "asymmetry": 0.34, "Vzz_axis": "at 77° to its shortest bond (to W)", "isotope": "17O", "quadrupole_coupling_size_MHz": 1.57, "highest_NQR_line_MHz": 0.461}, "O3": {"Vzz_1e21_V_per_m2": -1.8, "asymmetry": 0.18, "Vzz_axis": "at 39° to its shortest bond (to W)", "isotope": "17O", "quadrupole_coupling_size_MHz": 1.11, "highest_NQR_line_MHz": 0.332}, "O4": {"Vzz_1e21_V_per_m2": -1.65, "asymmetry": 0.4, "Vzz_axis": "at 40° to its shortest bond (to W)", "isotope": "17O", "quadrupole_coupling_size_MHz": 1.02, "highest_NQR_line_MHz": 0.298}}}, "ground_state": {"method": "r²SCAN", "program": "dft", "energy_above_hull_meV_per_atom": 13, "magnetic_order": "none"}, "notes_on_the_results": {"notes": ["By Löwdin's projections, O1's p orbital along the axis of Vzz holds 1.60 electrons, and the two across it 1.71 each on average; O2's p orbital along the axis of Vzz holds 1.70 electrons, and the two across it 1.63 each on average; O3's p orbital along the axis of Vzz holds 1.67 electrons, and the two across it 1.62 each on average. These counts move charge from anions to cations, so they compare only between sites with like neighbours, and to about 0.03 electron. So small an imbalance says little about the gradient.", "The remaining notes are on the crystal's structure and ground state.", "The crystal lies 13 meV per atom above another structure of this formula, one from our own calculations in space group C2/m."]}, "run_times": {"this_property": ["r²SCAN single point with electric field gradients (32 atoms, 96 k-points): 14 s on 16 vCPUs (AMD EPYC).", "r²SCAN single point (32 atoms, 96 k-points): 19 s on 16 vCPUs (Intel Xeon).", "Together these used 8.8 vCPU-minutes."]}}